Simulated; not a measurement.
{"formula": "C9H7N3", "space_group": "P-1", "property": "electric field gradients and quadrupole couplings", "method": {"name": "r²SCAN+rVV10", "program": "dft", "known_error": "In our tests on 74 crystals, 83 quadrupole couplings of various elements lay typically 10% from the measured ones, and within 25% four times in five, though small ones can be far off."}, "notes": ["The gradients are for atoms at rest. Vzz is the tensor's principal value of largest size. A coupling is the size of eQVzz/h, for the isotope's tabulated quadrupole moment Q (Stone, IAEA, INDC(NDS)-0833, 2021). A site's number counts its element's sites in the structure's order.", "Our tests had no ²H, and no ¹⁴N in a molecule. Where water or a CH₃, NH₃ or NH₄ group turns, a measured coupling is an average, and can be far smaller.", "The remaining notes are on the crystal's structure and ground state.", "In a crystal of molecules, the gap in r²SCAN+rVV10 was typically 35 to 45% narrower than by G₀W₀ in our tests."], "caution": "Some of these results are doubtful; see the notes after them.", "values": {"sites": {"C1": {"Vzz_1e21_V_per_m2": -2.92, "asymmetry": 0.45}, "C2": {"Vzz_1e21_V_per_m2": 1.91, "asymmetry": 0.9}, "C3": {"Vzz_1e21_V_per_m2": 1.99, "asymmetry": 0.9}, "C4": {"Vzz_1e21_V_per_m2": 4.02, "asymmetry": 0.26}, "C5": {"Vzz_1e21_V_per_m2": 2.06, "asymmetry": 0.36}, "C6": {"Vzz_1e21_V_per_m2": 2.37, "asymmetry": 0.38}, "C7": {"Vzz_1e21_V_per_m2": -3.49, "asymmetry": 0.07}, "C8": {"Vzz_1e21_V_per_m2": -3.47, "asymmetry": 0.08}, "C9": {"Vzz_1e21_V_per_m2": 3.65, "asymmetry": 0.11}, "H1": {"Vzz_1e21_V_per_m2": 2.84, "asymmetry": 0.09, "isotope": "2H", "quadrupole_coupling_size_MHz": 0.196, "highest_NQR_line_MHz": 0.152}, "H2": {"Vzz_1e21_V_per_m2": 2.71, "asymmetry": 0.08, "isotope": "2H", "quadrupole_coupling_size_MHz": 0.187, "highest_NQR_line_MHz": 0.144}, "H3": {"Vzz_1e21_V_per_m2": 2.91, "asymmetry": 0.07, "isotope": "2H", "quadrupole_coupling_size_MHz": 0.201, "highest_NQR_line_MHz": 0.154}, "H4": {"Vzz_1e21_V_per_m2": 2.97, "asymmetry": 0.06, "isotope": "2H", "quadrupole_coupling_size_MHz": 0.205, "highest_NQR_line_MHz": 0.157}, "H5": {"Vzz_1e21_V_per_m2": 2.64, "asymmetry": 0.09, "isotope": "2H", "quadrupole_coupling_size_MHz": 0.183, "highest_NQR_line_MHz": 0.141}, "H6": {"Vzz_1e21_V_per_m2": 2.77, "asymmetry": 0.08, "isotope": "2H", "quadrupole_coupling_size_MHz": 0.191, "highest_NQR_line_MHz": 0.148}, "H7": {"Vzz_1e21_V_per_m2": 2.76, "asymmetry": 0.08, "isotope": "2H", "quadrupole_coupling_size_MHz": 0.191, "highest_NQR_line_MHz": 0.147}, "N1": {"Vzz_1e21_V_per_m2": -5.15, "asymmetry": 0.25, "Vzz_axis": "at 89° to its shortest bond (to C)", "isotope": "14N", "quadrupole_coupling_size_MHz": 2.54, "highest_NQR_line_MHz": 2.07}, "N2": {"Vzz_1e21_V_per_m2": -7.3, "asymmetry": 0.47, "Vzz_axis": "towards a neighbouring C", "isotope": "14N", "quadrupole_coupling_size_MHz": 3.61, "highest_NQR_line_MHz": 3.13}, "N3": {"Vzz_1e21_V_per_m2": -7.64, "asymmetry": 0.36, "Vzz_axis": "towards a neighbouring C", "isotope": "14N", "quadrupole_coupling_size_MHz": 3.78, "highest_NQR_line_MHz": 3.17}}}, "structure": {"cell": {"a": 3.785, "b": 8.644, "c": 12.013, "alpha": 98.89, "beta": 90.57, "gamma": 98.13}, "sites": [["C", "2i", 0.0432, 0.3651, 0.145], ["C", "2i", 0.034, 0.1499, 0.227], ["C", "2i", 0.0311, 0.9056, 0.3145], ["C", "2i", 0.1232, 0.0654, 0.3106], ["C", "2i", 0.1488, 0.761, 0.9281], ["C", "2i", 0.1559, 0.895, 0.8775], ["C", "2i", 0.1585, 0.8392, 0.4047], ["C", "2i", 0.1834, 0.2017, 0.7679], ["C", "2i", 0.346, 0.4101, 0.3337], ["H", "2i", 0.1111, 0.4881, 0.1362], ["H", "2i", 0.1784, 0.4184, 0.4072], ["H", "2i", 0.267, 0.7517, 1.0085], ["H", "2i", 0.2772, 0.0136, 0.9115], ["H", "2i", 0.288, 0.1312, 0.3816], ["H", "2i", 0.4261, 0.5273, 0.3123], ["H", "2i", 0.419, 0.6404, 0.6455], ["N", "2i", 0.1509, 0.3121, 0.2372], ["N", "2i", 0.265, 0.7821, 0.4771], ["N", "2i", 0.3634, 0.2918, 0.8339]], "relaxed_in": "r²SCAN+rVV10", "starting_structure": "a measured one from the Crystallography Open Database"}, "ground_state": {"method": "r²SCAN+rVV10", "program": "dft", "energy_above_hull_meV_per_atom": 297, "magnetic_order": "none"}, "notes_on_the_results": {"notes": ["By Löwdin's projections, N1's p orbital along the axis of Vzz holds 1.46 electrons, and the two across it 1.19 each on average; N2's p orbital along the axis of Vzz holds 1.49 electrons, and the two across it 1.13 each on average; N3's p orbital along the axis of Vzz holds 1.49 electrons, and the two across it 1.12 each on average. These counts move charge from anions to cations, so they compare only between sites with like neighbours, and to about 0.03 electron. In our tests such counts followed large changes of a gradient, but not always those of about 10%.", "Where the asymmetry is near 1, Vzz's sign and axis say little.", "The remaining notes are on the crystal's structure and ground state.", "Its volume ends 5% smaller than in the measured structure from which it began. The calculation leaves out thermal and zero-point expansion."]}, "run_times": {"this_property": ["r²SCAN+rVV10 single point with electric field gradients (38 atoms, 120 k-points): 17 s on 16 vCPUs (AMD EPYC).", "r²SCAN+rVV10 single point (38 atoms, 120 k-points): 23 s on 16 vCPUs (AMD EPYC).", "Together these used 11 vCPU-minutes."]}}